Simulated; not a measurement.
{"formula": "Pd2AuAs", "space_group": "Cmcm", "property": "band gap", "method": {"name": "HSE06, without phonons or spin–orbit coupling, but for the values that name the coupling", "program": "dft", "known_error": "In our tests HSE06 closed several narrow gaps, of up to 0.3 eV, and an optical one of 0.75 eV. A zero can also be false where the real crystal has a lower symmetry."}, "caution": "The crystal's structure or ground state is in some doubt; see the notes after the results.", "values": {"band_gap_eV": 0.0, "band_gap_with_spin_orbit_eV": 0.0}, "structure": {"cell": {"a": 3.371, "b": 10.567, "c": 7.289}, "sites": [["Pd", "8f", 0, 0.1356, 0.042], ["Au", "4c", 0, 0.4646, 0.25], ["As", "4c", 0, 0.7449, 0.25]], "relaxed_in": "r²SCAN", "starting_structure": "a calculated one from the Alexandria database"}, "ground_state": {"method": "r²SCAN", "program": "dft", "energy_above_hull_meV_per_atom": 59, "band_gap_eV": 0.0, "band_gap_with_spin_orbit_eV": 0.0, "magnetic_order": "none"}, "notes_on_the_results": {"notes": ["When HSE06 is made self-consistent with spin–orbit coupling, there is still no gap.", "The remaining notes are on the crystal's structure and ground state.", "Started from a learned potential's guess instead, DFT relaxes the crystal into another form, with space group Cmcm and 16.81 Å³ per atom, which is 13 meV per atom lower, and which the energy above the hull doesn't count."]}, "run_times": {"this_property": ["HSE06 single point with band energies (8 atoms, 108 k-points, bands at 11 k-points): 22 s on 16 vCPUs (AMD EPYC).", "r²SCAN+SOC single point with band energies (8 atoms, 240 k-points, with a search for the band edges over many further k-points): 29 s on 16 vCPUs (AMD EPYC).", "HSE06+SOC single point with band energies (8 atoms, 108 k-points, bands at 5 k-points): 94 s on 32 vCPUs (AMD EPYC).", "Together these used 64 vCPU-minutes."]}}